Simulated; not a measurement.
{"property": "migration barrier of a dopant or an impurity", "host": "GaN", "host_structure": "wurtzite", "guest": "B", "defect": "interstitial B", "charge": 3, "unpaired_electrons": 0, "choice_of_charge": "A rough first look in r²SCAN tried the charges +3, +1 and −1. This one was taken as the lowest of those over part of the gap. It needn't be the stable one at a given Fermi level.", "definition": "The highest point of the lowest path that was found on which the guest can travel without end in at least one direction, counted from the defect's lowest form (a form is a relaxed local minimum), at a fixed charge and spin. As for diffusion in equilibrium, the path needn't pass through that form, though a guest that starts there has to get out of it first. The guest may take a host atom's site while that atom stays beside it (within 3.3 Å for the lowest form, unless the path has a lower one, and about 4.7 Å on the way, or 0.3 Å more in the larger cell). It leaves out the energy to form the defect, and any trapping at others.", "method": "Plane-wave PAW DFT in our DFT code, on the host's r²SCAN lattice, with the supercell fixed and all atoms free. Forms were relaxed from many starts and joined by climbing-image elastic bands, in r²SCAN at 420 eV, in 96 sites with one mean-value k-point. The search then went on from its low forms and hops in 300 sites with one mean-value k-point. In all it took 108 relaxations and 72 bands in r²SCAN. r²SCAN's barrier is from single points on the deciding structures, at 520 eV with 2×2×2 k-points. HSE06's adds to each of those the change from r²SCAN to HSE06 in the 96-site cell, where both relaxed the forms and the bands. HSE06 had no search of its own. The barrier has no spin polarisation. Single points at 420 eV, with the searches' k-points, then tested the lowest form and the highest saddle against r²SCAN's triplet and, if that lay under 2.5 eV above, against a start with opposite spins. Warnings about magnetism can come from those. A charged cell has a uniform background, and no correction, which would nearly cancel in a barrier. There is no zero-point, thermal, spin–orbit or added dispersion term.", "known_errors": "Against measured barriers of interstitials, r²SCAN missed 13 in covalent semiconductors, mostly silicon, by 0.11 eV on average (at worst 0.75 too low); 5 of H, Li and He in TiO₂, SnO₂ and In₂O₃ by 0.42 eV on average (at worst 1.15 too low); and 10 loosely measured ones, most in nitrides, by 0.43 eV on average (at worst 1.15 too low). HSE06 did about as well. None was of a halogen or in HfO₂, ZrO₂ or Al₂O₃, and a measured barrier can include trapping or be along a harder direction. The search can miss a lower form or path. A second one, with other random starts and twice the effort, moved 3 of 97 barriers by over 0.1 eV. VASP, on the same structures, came within 0.02 eV of 18 r²SCAN barriers of closed-shell defects in hosts with a gap, on average, and 0.11 at worst.", "migration_barrier_eV": {"r2SCAN": 1.22, "HSE06": 1.33}, "r2SCAN_barrier_is_for_travel": "within the (0 0 1) plane", "directions": {"about": "These are r²SCAN's as relaxed, and those by extent count from form A. Directions and planes are in the conventional cell, and stand for their equivalents, which together may span more dimensions than one path does. All but the lowest had a lighter search, and so are upper bounds.", "r2SCAN_barriers_by_extent_of_travel_eV": {"within the (0 0 1) plane": 1.22, "in all three dimensions": 2.36}}, "path": {"about": "Structures and energies here are r²SCAN's as relaxed, before the final single points, and energies count from form A. A letter stands for all of a form's copies by symmetry, and a hop may be taken either way. Up to five of the lowest forms are listed, with those on the path. Other atoms than those named may lie well off their sites.", "forms": {"A": {"r2SCAN_energy_eV": 0.0, "is": "B between the sites. Nearest to the guest are 3 N at 1.49 Å."}, "B": {"r2SCAN_energy_eV": 0.56, "is": "B between the sites. Nearest to the guest are 3 N at 1.49 to 1.50 Å and 1 Ga at 2.09 Å."}, "C": {"r2SCAN_energy_eV": 0.75, "is": "B between the sites. Nearest to the guest are 2 N at 1.33 to 1.36 Å."}, "D": {"r2SCAN_energy_eV": 1.25, "is": "B 0.9 Å from a site of Ga, with a displaced Ga atom 2.1 Å from it. Nearest to the guest are 3 N at 1.42 to 1.55 Å and 1 Ga at 2.09 Å."}, "E": {"r2SCAN_energy_eV": 1.73, "is": "B 0.7 Å from a site of Ga, with a displaced Ga atom 2.4 Å from it. Nearest to the guest are 3 N at 1.49 to 1.54 Å."}}, "hops": [{"hop": 1, "between": ["B", "A"], "largest_moves": "B by 1.3 Å", "r2SCAN_energies_along_it_eV": [0.57, 1.22, 1.0, 0.51, 0.0], "is_the_highest": true}, {"hop": 2, "between": ["B", "C"], "largest_moves": "B by 0.9 Å and Ga by 0.8 Å", "r2SCAN_energies_along_it_eV": [0.57, 0.74, 1.08, 0.87, 0.75]}], "a_sequence_of_hops_that_repeats": [1, 2, 2, 1], "at_the_highest_saddle": "Nearest to the guest are 2 N at 1.37 to 1.39 Å."}, "r2SCAN_as_relaxed_by_sites_in_the_supercell_eV": {"96": 1.18, "300": 1.22, "96, for the larger cell's form and saddle": 1.18}, "structures": {"about": "The cells are the host's r²SCAN ones. The atoms are those within 4.5 Å of the guest, in Å from it, as r²SCAN relaxed them. The saddle needn't lie beside the lowest form.", "space_group": "P6_3mc (186)", "conventional_cell_ang": [[3.183, 0.0, 0.0], [-1.591, 2.757, 0.0], [0.0, 0.0, 5.183]], "supercell_ang": [[0.0, 0.0, 15.55], [15.915, 0.0, 0.0], [-7.957, 13.783, 0.0]], "lowest_form": ["B 0.00 0.00 0.00", "N 0.00 1.49 0.08", "N 1.29 -0.74 0.08", "N -1.29 -0.74 0.08", "Ga 1.79 1.03 0.91", "Ga -1.79 1.03 0.91", "Ga 0.00 -2.07 0.91", "Ga 0.00 1.84 -1.95", "Ga 1.59 -0.92 -1.95", "Ga -1.59 -0.92 -1.95", "N 1.61 0.92 -2.49", "N -1.61 0.92 -2.49", "N 0.00 -1.86 -2.49", "N 1.61 0.93 2.78", "N -1.61 0.93 2.78", "N 0.00 -1.86 2.78", "N 3.25 1.87 0.12", "N -3.25 1.87 0.12", "N 0.00 -3.75 0.12", "Ga 0.00 1.84 3.41", "Ga 1.60 -0.92 3.41", "Ga -1.60 -0.92 3.41", "Ga 0.00 3.81 0.82", "Ga 3.31 -1.91 0.82", "Ga -3.31 -1.91 0.82", "Ga 3.20 1.85 -1.85", "Ga -3.20 1.85 -1.85", "Ga 0.00 -3.70 -1.85", "N 0.00 3.67 -2.44", "N 3.18 -1.84 -2.44", "N -3.18 -1.84 -2.44"], "highest_saddle": ["B 0.00 0.00 0.00", "N 0.65 1.13 0.42", "N -0.65 -1.16 0.41", "Ga -1.37 0.45 1.53", "N -0.87 0.38 -1.96", "Ga 0.79 1.39 -1.70", "Ga -0.93 -1.54 -1.62", "Ga 2.39 0.32 1.22", "N 2.32 -1.47 0.52", "Ga 0.79 -2.41 1.22", "N -2.63 1.35 0.55", "Ga 2.31 -1.48 -1.44", "N 2.32 0.36 -2.10", "Ga -2.53 1.31 -1.41", "N 0.71 -2.40 -2.08", "N -0.97 0.38 3.30", "Ga 0.65 3.20 1.18", "N 2.25 0.37 3.13", "N 0.68 3.20 -2.09", "Ga -2.73 -2.49 1.25", "N 0.67 -2.37 3.13", "N -2.54 -2.39 -2.06", "Ga 0.69 1.30 3.81", "N 3.86 1.30 0.52", "Ga -0.91 0.38 -4.05", "N -0.94 4.03 0.53", "Ga -0.91 -1.50 3.84", "N 0.66 -4.19 0.53", "Ga -2.57 3.20 1.20", "Ga 3.90 1.30 -1.43", "N -4.12 -1.44 0.54", "Ga -4.23 0.40 1.20", "Ga -0.94 4.07 -1.43", "N 0.66 3.10 3.10"]}, "warnings_in_any_run_including_those_set_aside": {"cutoff_below_recommended": "The cutoff of 420 eV is below the recommended 500 eV.", "lost_moment": "An atom or the cell lost its initial magnetic moment.", "changed_spin": "The magnetic moment of an atom or the cell changed by 0.1 Bohr magnetons between two SCF runs.", "neb_end_point": "The first end point is at least 0.199 eV higher than another geometry on the same side of the energy maximum, so the barrier from this end point is underestimated."}, "run_times": ["a first look at one charge, with several r²SCAN relaxations side by side, in our DFT code (97 atoms): 284 s on 16 vCPUs (AMD EPYC).", "a stretch of the search, which is many r²SCAN relaxations and elastic bands, in our DFT code, 4 runs (97 to 301 atoms): 201 to 6,040 s each on 16 vCPUs (AMD EPYC).", "r²SCAN single point, in our DFT code, 2 runs (97 atoms): 17 to 25 s each on 16 vCPUs (AMD EPYC).", "r²SCAN single point, at the higher cutoff and on the finer mesh, in our DFT code, 3 runs (301 atoms): 382 to 413 s each on 16 vCPUs (AMD EPYC).", "relaxations in r²SCAN and then in HSE06, in our DFT code (97 atoms): 87 s on 16 vCPUs (AMD EPYC).", "elastic bands in r²SCAN and then in HSE06, with their ends' relaxations, in our DFT code, 2 runs (97 atoms): 341 to 349 s each on 16 vCPUs (AMD EPYC).", "HSE06 single point, in our DFT code (97 atoms): 69 s on 16 vCPUs (AMD EPYC).", "r²SCAN single points that test a closed shell against spin-polarised states, in our DFT code, 3 runs (97 to 301 atoms): 55 to 528 s each on 16 vCPUs (AMD EPYC)."]}